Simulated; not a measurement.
{"formula": "Sc2NiSi", "space_group": "P2_1/m", "property": "relaxed structure and formation energy", "method": {"name": "r²SCAN", "program": "dft", "known_error": "On alloys and other crystals with few anions or none in our tests, it missed measured formation enthalpies by 0.05 eV per atom and volumes by 1.5% on average. Its competing phases and elements may have used any of our builds. Put on one zero, their energies agreed within 0.13 meV per atom in nine of ten, but about one magnetic run in fifty ended in another state."}, "notes": ["A learned potential took the relaxation's first steps, and DFT finished it. No distortion of lower symmetry was looked for, except any that an order of spins or orbitals brings, so the crystal may be unstable against one.", "The hull is built from a list of measured and predicted phases of these elements, in the same method. Most of those were relaxed by a learned potential and then loosely by DFT, which in a few left the potential's cell as it was.", "In our tests the cohesive energies of 22 transition metals missed by 0.4 eV per atom on average, and a compound carries its elements' errors in proportion.", "The states at the Fermi level are averaged over about 0.1 eV.", "A label such as Sc1 counts that element's sites, in the structure's order.", "The formation energy is relative to hcp Sc (ferromagnetic in r²SCAN, unlike the real metal; the moments lower that metal by about 40 meV per Sc atom), ferromagnetic fcc Ni and diamond Si.", "Our list of phases has no other structure of this formula, so none was compared."], "values": {"formation_energy_eV_per_atom": -0.705, "energy_above_hull_meV_per_atom": 33, "cohesive_energy_eV_per_atom": 5.05, "band_gap_eV": 0.0, "states_at_fermi_level_per_eV_per_atom": 0.19, "unenhanced_sommerfeld_coefficient_mJ_per_K2_per_mol_of_atoms": 0.46, "density_g_per_cm3": 4.19, "volume_Å3_per_atom": 17.49, "magnetic_order": "none", "dimensions_of_bonding": 3, "is_polar": false, "nearest_neighbours_Å": {"Ni–Si": 2.43, "Sc–Ni": 2.69}, "neighbours": {"Sc1": "4 Ni (2 at 2.69, 1 at 2.78 and 1 at 2.98 Å), 3 Si (1 at 2.77 and 2 at 2.78 Å) and 5 Sc (1 at 3.28, 2 at 3.30 and 2 at 3.40 Å)", "Sc2": "3 Ni (2 at 2.72 and 1 at 2.73 Å), 4 Si (1 at 2.79, 2 at 2.80 and 1 at 2.84 Å) and 8 Sc at 3.28 to 3.73 Å", "Ni": "2 Si at 2.43 Å (109° apart) and 7 Sc at 2.69 to 2.98 Å", "Si": "2 Ni at 2.43 Å (109° apart) and 7 Sc at 2.77 to 2.84 Å"}, "shortest_distances_of_other_pairs_Å": {"Ni–Ni": 3.96, "Si–Si": 3.96}, "lowest_mixture_of_other_formulas": [{"formula": "Sc5Si3", "space_group": "P6_3/mcm", "share_of_atoms": 0.5, "formation_energy_eV_per_atom": -0.81, "structure_is_from": "the Materials Project"}, {"formula": "Sc2Ni3Si", "space_group": "P6_3/mmc", "share_of_atoms": 0.375, "formation_energy_eV_per_atom": -0.735, "structure_is_by_analogy": true}, {"formula": "ScNi", "space_group": "Pm-3m", "share_of_atoms": 0.125, "formation_energy_eV_per_atom": -0.466, "structure_is_from": "the Materials Project"}], "energy_above_that_mixture_meV_per_atom": 33}, "structure": {"cell": {"a": 5.376, "b": 3.959, "c": 7.006, "beta": 110.23}, "sites": [["Sc", "2e", 0.2094, 0.25, 0.4419], ["Sc", "2e", 0.2235, 0.25, 0.9134], ["Ni", "2e", 0.6183, 0.25, 0.285], ["Si", "2e", 0.6605, 0.25, 0.7863]], "relaxed_in": "r²SCAN", "before_relaxation": {"source": "a calculated one from the Alexandria database", "space_group": "P2_1/m", "cell": {"a": 5.386, "b": 3.973, "c": 7.031, "beta": 110.19}, "sites": [["Sc", "2e", 0.2092, 0.25, 0.4402], ["Sc", "2e", 0.2203, 0.25, 0.9134], ["Ni", "2e", 0.6224, 0.25, 0.2848], ["Si", "2e", 0.6606, 0.25, 0.7879]]}}, "notes_on_the_results": {"notes": ["The relaxed crystal is itself among the listed phases, one from Alexandria.", "No lower state came from starting with parallel spins.", "It has no gap, as the valence and conduction bands overlap, by at least 0.33 eV."]}, "run_times": {"relaxation_and_ground_state": ["The learned potential PET-OMat, first guess at the structure, which DFT may not use (8 atoms): 7 s on 4 vCPUs (AMD EPYC).", "r²SCAN single point, 5 runs (8 atoms): from 10 s (72 k-points, spin-polarised) to 23 s (240 k-points, spin-polarised, light settings) on 4 vCPUs, summing to 83 s.", "r²SCAN relaxation (8 atoms, 270 k-points, 6 steps): 3 s on one H100 GPU.", "r²SCAN single point with band energies (8 atoms, 324 k-points, bands at 434 k-points): 34 s on 4 vCPUs (Intel Xeon 6975P-C).", "r²SCAN single point with band energies (8 atoms, 324 k-points, bands at 1,461 k-points): 31 s on 16 vCPUs (AMD EPYC).", "r²SCAN single point with band energies, 2 runs (8 atoms, 324 k-points): 17 s (bands at 30 k-points) and 20 s (bands at 49 k-points) on 4 vCPUs (AMD EPYC).", "Together these used 19 vCPU-minutes and 3 s of an H100."]}}